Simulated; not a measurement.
{"formula": "C3H6Cl4N3O2P3", "space_group": "Cmc2_1", "property": "spin–orbit splittings at the band edges", "method": {"name": "r²SCAN with spin–orbit coupling", "program": "dft", "known_error": "In our tests on 11 semiconductors with no atom heavier than tellurium, r²SCAN's split-off energies were typically 5% under the measured ones (in Carrier and Wei, arXiv:cond-mat/0403409), while its gaps are usually too narrow, and its spin splittings have had only one test against measurement (Sakano et al., arXiv:1205.3005)."}, "notes": ["The bands, and so the gap, were made self-consistent with spin–orbit coupling, with no atom moved.", "Coordinates of k are in the reciprocal axes of the conventional cell.", "The remaining notes are on the crystal's structure and ground state.", "In a crystal of molecules, the gap in r²SCAN+rVV10 was typically 35 to 45% narrower than by G₀W₀ in our tests."], "structure": {"cell": {"a": 10.183, "b": 13.25, "c": 8.846}, "sites": [["C", "4a", 0, 0.0943, 0], ["C", "8b", 0.1216, 0.0352, 0.0413], ["H", "4a", 0, 0.1115, 0.8793], ["H", "4a", 0, 0.1651, 0.063], ["H", "8b", 0.1257, 0.0187, 0.1624], ["H", "8b", 0.2121, 0.0726, 0.0078], ["P", "4a", 0, 0.1326, 0.4737], ["P", "4a", 0, 0.3031, 0.6578], ["P", "4a", 0, 0.3243, 0.3476], ["O", "8b", 0.1227, 0.0608, 0.4587], ["N", "4a", 0, 0.1854, 0.6361], ["N", "4a", 0, 0.2059, 0.332], ["N", "4a", 0, 0.3731, 0.5113], ["Cl", "8b", 0.1516, 0.3437, 0.79], ["Cl", "8b", 0.1519, 0.3799, 0.2281]], "relaxed_in": "r²SCAN+rVV10", "starting_structure": "a measured one from the Crystallography Open Database"}, "values": {"r²SCAN_gap_without_the_coupling_eV": 4.72, "r²SCAN_gap_with_the_coupling_eV": 4.72, "valence_top_at": "near k = (0, 0.5, 0)", "conduction_bottom_at": "Γ", "valence_spin_splitting_meV": 0, "conduction_spin_splitting_meV": 0, "conduction_spin_splitting_coefficient_α_eV_Å": "under 0.05"}, "ground_state": {"method": "r²SCAN+rVV10", "program": "dft", "energy_above_hull_meV_per_atom": 179, "magnetic_order": "none"}, "notes_on_the_results": {"notes": ["Without the coupling, neither edge is a threefold level that lies clear of the other bands, so no split-off energy is given.", "Spins at the valence edge: the band's two branches lie within 1 meV of each other. The edge is a valley away from the k-points at which time reversal makes them meet, so it has no linear coefficient.", "Spins at the conduction edge: the band's two branches lie within 1 meV of each other. Near Γ they have no splitting that is linear in k, or one with a coefficient under 0.05 eV Å.", "The remaining notes are on the crystal's structure and ground state.", "Its volume ends 6% smaller than in the measured structure from which it began. The calculation leaves out thermal and zero-point expansion."]}, "run_times": {"this_property": ["r²SCAN single point (42 atoms, 16 k-points): 14 s on 4 vCPUs (AMD EPYC).", "r²SCAN single point (42 atoms, 72 k-points): 14 s on 16 vCPUs (AMD EPYC).", "r²SCAN single point with band energies, 2 runs (42 atoms, 16 k-points): 12 s (bands at 12 k-points) and 17 s (bands at 35 k-points) on 16 vCPUs.", "r²SCAN+SOC single point with band energies (42 atoms, 16 k-points, with a search for the band edges over many further k-points): 2.1 min on 16 vCPUs (Intel Xeon).", "Together these used 45 vCPU-minutes."]}}